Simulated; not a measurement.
{"formula": "Sc4CoRhCu2", "space_group": "R-3m", "property": "magnetic moments under pressure", "method": {"name": "r²SCAN, from cells of slightly less and more volume with the shape and atoms relaxed, at 0 K", "program": "dft", "known_error": "In our tests of r²SCAN on three strongly magnetic metals, the net moment's fall with pressure was within 12% of the measured one in two of them, but three times too small in YFe₂, and in 29 crystals whose d ln m/d ln V was 1 or more, another meta-GGA found no magnetic order in half, and typically differed by a factor of two in the rest."}, "notes": ["The remaining notes are on the crystal's structure and ground state.", "r²SCAN puts the magnetic metals Cr, Fe and Co too low in energy beside many of their compounds, so one that has been made can seem unstable, most of all where that element is among its competing phases.", "r²SCAN can give a metal moments that are too large, or that the real one lacks, and can choose the wrong order."], "caution": "The crystal's structure or ground state is in some doubt; see the notes after the results.", "structure": {"cell": {"a": 4.539, "c": 22.257}, "sites": [["Sc", "6c", 0, 0, 0.1238], ["Sc", "6c", 0, 0, 0.3739], ["Co", "3a", 0, 0, 0], ["Rh", "3b", 0, 0, 0.5], ["Cu", "6c", 0, 0, 0.2512]], "relaxed_in": "r²SCAN", "starting_structure": "a calculated one from the Alexandria database"}, "values": {"log_moment_slope_with_log_volume": 1.92, "hydrostatic_bulk_modulus_GPa": 106}, "ground_state": {"method": "r²SCAN", "program": "dft", "energy_above_hull_meV_per_atom": 22, "magnetic_order": "ferromagnetic", "kind_of_order_is_decided_in_this_method": false}, "notes_on_the_results": {"notes": ["With 2% less and more volume (steps of 0.02 in ln V), and the shape and atoms relaxed, in the same magnetic order, the pressure changes by +2.20 and −2.02 GPa, which is a bulk modulus of 106 GPa. Each 1% of volume changes a by 0.33% and c by 0.33%.", "The integral of the spin density's size, which is 0.31 μB per atom, changes by −3.93% when squeezed and by +3.75% when stretched, so d ln m/d ln V is 1.92. The net moment changes by −0.007 and +0.006 μB per formula unit.", "The remaining notes are on the crystal's structure and ground state.", "The magnetic order is undecided, since the lowest states are too close to rank with confidence."]}, "run_times": {"this_property": ["r²SCAN relaxation in a fixed cell, 5 runs (8 atoms, 864 k-points, spin-polarised): from 14 s (2 steps) to 22 s (3 steps) on 16 vCPUs (AMD EPYC), summing to 86 s."]}}